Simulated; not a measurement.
{"formula": "Zr2FeIr2CuAl2", "space_group": "P-4m2", "property": "orbital make-up of the electronic states", "method": {"name": "r²SCAN, with Löwdin's projections of the states", "program": "our DFT code", "known_error": "In our tests on 61 crystals, our DFT code and VASP agreed within 0.05 eV on a centre and 1 point on a share nine times in ten, but another choice of orbitals often changes a share by 10 to 60% of itself, and typically moves a centre by 0.1 eV, or by 0.3 for an early metal's d and 0.7 for a metal's p."}, "notes": ["Our DFT code projects the states on free atoms' orbitals, made orthogonal by Löwdin's method, and our own script averages over energy, so counts and shares are approximate.", "A shell's centre is the mean energy of the middle 80% of its filled states, over all its element's atoms, and its marks are the means around their 10% and 90% points. Its count includes its share of the bonds, so a formally empty shell has one too.", "Energies are from the Fermi level, and states are counted down to −12 eV, or −17 for Zr 4d and Al 3p. A shell may have gaps between its marks, so its centre is a mean and needn't be a level. Weight in a distant band can pull a mark far out, and the centre too.", "Densities of states are of both spins, and are converged to about 5%, except beside narrow peaks and in dips. Those at the Fermi level are averaged over about 0.1 eV, so beside a steep edge they take in its tail.", "The rest of the states lies in shells that aren't named, such as most elements' outer s, or in no orbital, as between the atoms. Most metals' empty p shells aren't projected on, so their neighbours' counts and shares take in part of that weight.", "These states are calculated without spin–orbit coupling, which would split Ir 5d.", "The remaining notes are on the crystal's structure and ground state.", "r²SCAN puts the magnetic metals Cr, Fe and Co too low in energy beside many of their compounds, so one that has been made can seem unstable, most of all where that element is among its competing phases.", "r²SCAN can give a metal moments that are too large, or that the real one lacks, and can choose the wrong order."], "structure": {"cell": {"a": 4.429, "c": 6.278}, "sites": [["Zr", "2g", 0, 0.5, 0.2483], ["Fe", "1a", 0, 0, 0], ["Ir", "1b", 0.5, 0.5, 0], ["Ir", "1d", 0, 0, 0.5], ["Cu", "1c", 0.5, 0.5, 0.5], ["Al", "2g", 0, 0.5, 0.7537]], "relaxed_in": "r²SCAN", "starting_structure": "a calculated one from the Open Quantum Materials Database"}, "values": {"filled_shells": {"Zr 4d": {"electrons_per_atom": 3.2, "centre_eV": -2.96, "lower_mark_eV": -5.7, "upper_mark_eV": -0.6}, "Fe 3d": {"electrons_per_atom": 6.8, "centre_eV": -2.05, "lower_mark_eV": -3.9, "upper_mark_eV": -0.4}, "Ir 5d": {"electrons_per_atom": 8.0, "centre_eV": -3.23, "lower_mark_eV": -4.9, "upper_mark_eV": -1.6}, "Cu 3d": {"electrons_per_atom": 9.7, "centre_eV": -3.47, "lower_mark_eV": -4.4, "upper_mark_eV": -2.3}, "Al 3p": {"electrons_per_atom": 2.5, "centre_eV": -3.5, "lower_mark_eV": -6.0, "upper_mark_eV": -0.7}}, "states_at_the_fermi_level_per_eV_per_atom": 0.53, "mean_states_per_eV_per_atom_in_ranges_from_the_fermi_level": {"−1.5 to 0 eV": 0.67, "−0.3 to 0 eV": 0.48, "0 to 0.3 eV": 0.5, "0 to 1.5 eV": 0.32}, "shares_at_the_fermi_level_percent": {"Fe 3d": 33, "Ir 5d": 20, "Zr 4d": 18, "Al 3p": 15, "Cu 3d": 3, "the rest": 11}, "states_at_the_fermi_level_per_eV_per_atom_of_its_element": {"Zr 4d": 0.38, "Fe 3d": 1.42, "Ir 5d": 0.42, "Cu 3d": 0.15, "Al 3p": 0.31}}, "ground_state": {"method": "r²SCAN", "program": "our DFT code", "energy_above_hull_meV_per_atom": 77, "magnetic_order": "antiferromagnetic"}, "notes_on_the_results": {"notes": ["Within 1.5 eV of the Fermi level the density of states, per eV and atom and averaged over about 0.1 eV, is highest (0.89) at −0.65 eV. Within 1.5 eV of the Fermi level it is lowest (0.15) at +1.10 eV."]}, "run_times": {"this_property": ["Our DFT code, r²SCAN single point with density of states (16 atoms, 6×6×6 k-mesh, 11×11×11 k-mesh for the density of states, spin-polarised): 80 s on 16 vCPUs (AMD EPYC)."]}}